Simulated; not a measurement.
{"formula": "La2Pt4GeSi3", "space_group": "P-4m2", "property": "electric field gradients and quadrupole couplings", "method": {"name": "r²SCAN", "program": "dft", "known_error": "These runs use's own PAW data, which differ from the ground state's."}, "notes": ["The gradients are for atoms at rest. Vzz is the tensor's principal value of largest size. A coupling is the size of eQVzz/h, for the isotope's tabulated quadrupole moment Q (Stone, IAEA, INDC(NDS)-0833, 2021). A site's number counts its element's sites in the structure's order.", "Spin–orbit coupling is left out, which can move the gradients at and beside Pt. In our tests it moved some heavy elements' by next to nothing, and Bi's in Bi₂Se₃ by over half."], "caution": "Some of these results are doubtful; see the notes after them.", "values": {"sites": {"La": {"Vzz_1e21_V_per_m2": 4.34, "asymmetry": 0.2, "isotope": "139La", "quadrupole_coupling_size_MHz": 21.6, "highest_NQR_line_MHz": 4.61}, "Pt1": {"Vzz_1e21_V_per_m2": -1.4, "asymmetry": 0.0, "Vzz_axis": "along c"}, "Pt2": {"Vzz_1e21_V_per_m2": -1.12, "asymmetry": 0.0, "Vzz_axis": "along c"}, "Pt3": {"Vzz_1e21_V_per_m2": 2.33, "asymmetry": 0.44, "Vzz_axis": "at right angles to c"}, "Ge": {"Vzz_1e21_V_per_m2": -8.13, "asymmetry": 0.0, "isotope": "73Ge", "quadrupole_coupling_size_MHz": 38.5, "highest_NQR_line_MHz": 6.42}, "Si1": {"Vzz_1e21_V_per_m2": -3.06, "asymmetry": 0.0}, "Si2": {"Vzz_1e21_V_per_m2": -0.41, "asymmetry": 0.03}}}, "structure": {"cell": {"a": 4.344, "c": 9.84}, "sites": [["La", "2g", 0, 0.5, 0.2553], ["Pt", "1a", 0, 0, 0], ["Pt", "1b", 0.5, 0.5, 0], ["Pt", "2g", 0, 0.5, 0.6245], ["Ge", "1c", 0.5, 0.5, 0.5], ["Si", "1d", 0, 0, 0.5], ["Si", "2g", 0, 0.5, 0.8739]], "relaxed_in": "r²SCAN", "starting_structure": "a calculated one from the Alexandria database"}, "ground_state": {"method": "r²SCAN", "program": "dft", "energy_above_hull_meV_per_atom": 7, "magnetic_order": "none"}, "notes_on_the_results": {"notes": ["At Pt1, a coarser mesh of k-points changes the gradient by 6%.", "At Pt2, a coarser mesh of k-points changes the gradient by 6%.", "At Pt3, a coarser mesh of k-points changes the gradient by 8%.", "By Löwdin's projections in the DFT code, Pt1's d orbitals hold 8.98 electrons, and dxy + dx²−y² − (dxz + dyz)/2 − dz² is −0.01, with z along the axis of Vzz; Pt2's d orbitals hold 8.98 electrons, and dxy + dx²−y² − (dxz + dyz)/2 − dz² is −0.01, with z along the axis of Vzz; Pt3's d orbitals hold 8.90 electrons, and dxy + dx²−y² − (dxz + dyz)/2 − dz² is +0.03, with z along the axis of Vzz. These counts move charge from anions to cations, so they compare only between sites with like neighbours, and to about 0.03 electron. A positive imbalance makes Vzz more positive, but uneven p orbitals, which aren't counted, often outweigh it.", "The gradient at Pt1, Pt2 and Pt3 is what is left of large parts that cancel.", "At La, Ge, Si1 and Si2, a coarser mesh of k-points may change the gradient by up to a quarter, or by 0.04 × 10²¹ V/m² where it is small.", "We haven't compared a gradient at Pt1, Pt2 and Pt3 with measurement, so the known error doesn't cover it."]}, "run_times": {"this_property": ["r²SCAN single point with electric field gradients (10 atoms, 2,250 k-points): 2.0 min on 4 vCPUs (Intel Xeon).", "r²SCAN single point with electric field gradients on a coarser k-mesh as a check (10 atoms, 1,024 k-points): 2.0 min on 4 vCPUs (Intel Xeon).", "r²SCAN single point (10 atoms, 486 k-points): 38 s on 4 vCPUs (AMD EPYC).", "Together these used 19 vCPU-minutes."]}}